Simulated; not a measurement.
{"formula": "C8H24N2O4S", "space_group": "P4_2/nmc", "property": "refractive index and optical absorption", "method": {"name": "r²SCAN+rVV10 by independent particles, moved to HSE06's gap, without excitons, local fields, phonons or spin–orbit coupling", "program": "dft", "known_error": "In our tests on three crystals of molecules or rare-gas atoms the refractive index was 6 to 9% too high, partly because their relaxed cells are denser than the measured ones."}, "notes": ["The onsets rest on HSE06's gap, which is too narrow in such crystals, and leave out excitons, which lower a real edge and so take back much of that error, or reverse it. In our two tests, that gap lay 0.3 and 0.4 eV above the measured edge of absorption.", "The remaining notes are on the crystal's structure and ground state.", "In a crystal of molecules, the gap in r²SCAN+rVV10 was typically 35 to 45% narrower than by G₀W₀ in our tests."], "structure": {"origin_choice": 2, "cell": {"a": 7.384, "c": 10.864}, "sites": [["C", "8g", 0.25, 0.0851, 0.6396], ["C", "8g", 0.25, 0.085, 0.9803], ["H", "8g", 0.25, 0.5321, 0.5787], ["H", "8g", 0.25, 0.5339, 0.0396], ["H", "16h", 0.0894, 0.1281, 0.1963], ["H", "16h", 0.0915, 0.1286, 0.4235], ["O", "8g", 0.25, 0.5855, 0.329], ["N", "4d", 0.25, 0.25, 0.0601], ["S", "2a", 0.75, 0.25, 0.75]], "relaxed_in": "r²SCAN+rVV10", "starting_structure": "a measured one from the Crystallography Open Database"}, "values": {"refractive_index_at_long_wavelengths": 1.55, "electronic_permittivity": 2.42, "refractive_index_at_589_nm": 1.56, "birefringence_at_long_wavelengths": 0.001, "birefringence_at_589_nm": 0.001, "abbe_number": 80, "onset_of_direct_absorption_at_1_per_μm_eV": 7.42, "onset_above_band_gap_eV": 1.56, "onset_of_direct_absorption_at_10_per_μm_eV": 8.9, "direct_absorption_at_589_nm_per_μm": 0, "efficiency_of_an_ideal_solar_cell_0.5_μm_thick_by_direct_absorption_percent": 0.0}, "ground_state": {"method": "r²SCAN+rVV10", "program": "dft", "energy_above_hull_meV_per_atom": 127, "magnetic_order": "none"}, "notes_on_the_results": {"notes": ["Every transition is moved up by 1.29 eV, which makes the least direct gap 5.86 eV, as in HSE06. That is also its band gap.", "The transition across r²SCAN+rVV10's least direct gap, at Γ, is forbidden or nearly so: its Kane energy 2|p|²/m is under 0.01 eV. The first transition at that point whose mean Kane energy is 1 eV or more lies 2.99 eV higher.", "Direct absorption that is under 1 per μm, but can still matter in a thick piece, begins at the least direct gap of 5.86 eV.", "Some polarisation reaches 1 per μm at 7.34 eV, and at 7.56 eV all of them do, a spread of 0.22 eV. By axis, it is first reached at 7.56 eV across c and 7.34 eV along c.", "Up to 13 eV, the mean ε₂, smoothed by 0.1 eV, has a peak of 1.8 at 10.1 eV.", "The remaining notes are on the crystal's structure and ground state.", "Its volume ends 5% smaller than in the measured structure from which it began. The calculation leaves out thermal and zero-point expansion."]}, "run_times": {"this_property": ["HSE06 single point with band energies (78 atoms, 8 k-points, bands at 3 k-points): 16 s on 16 vCPUs (AMD EPYC).", "r²SCAN+rVV10 single point with independent-particle optics (78 atoms, 36 k-points, 18-point k-mesh for the optics, 258 bands, k·p interpolation between the k-points): 36 s on 16 vCPUs (AMD EPYC).", "r²SCAN+rVV10 single point with independent-particle optics (78 atoms, 36 k-points, 1 k-point for the optics, 115 empty bands): 19 s on 16 vCPUs (AMD EPYC).", "Together these used 19 vCPU-minutes."]}}